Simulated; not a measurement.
{"formula": "Cu2InAlSe4", "space_group": "I-4", "property": "point defect", "of": {"defect": "In vacancy"}, "method": {"name": "HSE06 supercell at one k-point, with the atoms held where r²SCAN left them after a search in PBEsol, and corrected for its size", "program": "VASP 6.6.1, with our DFT code for the band gap and the permittivities, and pydefect 0.10.1 for the correction"}, "notes": ["Charges from +1 to −3 were calculated, in a supercell of 48 atoms whose images lie 10.7 Å apart. There, at one mean-value k-point, away from Γ, VASP relaxed 25 defect structures with PBEsol, and then, with r²SCAN, the best at each charge that the defect held. A relaxation stops, often at its first step in the second functional, once it is predicted to gain under 4 meV more in the first or 8 meV in the second, and that gain is counted. One that runs out of steps may have up to 50 meV left. The size correction (after Kumagai and Oba) uses a static permittivity of 10.8 to 11.3 by axis.", "Each charge's spin was chosen at a k-point that splits degenerate levels, and in PBEsol unless another came close there, so a higher one may be the true one.", "The remaining notes are on the crystal's structure and ground state.", "r²SCAN puts Cu's and Ag's filled d levels too high, so such a compound's gap is typically 0.6 to 1.1 eV too narrow, and can close."], "caution": "Some of these results are doubtful; see the notes after them.", "values": {"host_band_gap_eV": 1.47, "stable_charges": [0, -1, -2, -3], "further_charges_may_be_stable": true, "transition_levels": [{"charges": "0/-1", "above_valence_band_eV": null, "below_conduction_band_eV": null}, {"charges": "-1/-2", "above_valence_band_eV": null, "below_conduction_band_eV": null}, {"charges": "-2/-3", "above_valence_band_eV": null, "below_conduction_band_eV": null}]}, "structure": {"cell": {"a": 5.697, "c": 11.364}, "sites": [["Cu", "2a", 0, 0, 0], ["Cu", "2c", 0, 0.5, 0.25], ["In", "2b", 0, 0, 0.5], ["Al", "2d", 0, 0.5, 0.75], ["Se", "8g", 0.2337, 0.2368, 0.8681]], "relaxed_in": "r²SCAN", "starting_structure": "a calculated one from the Materials Project"}, "ground_state": {"method": "r²SCAN", "program": "our DFT code", "energy_above_hull_meV_per_atom": 4, "magnetic_order": "none"}, "notes_on_the_results": {"notes": ["VASP then ran HSE06 on five of the defect's structures and on the perfect cell, with the atoms held. Those are the states that were stable in r²SCAN or might become so, and the hybrid hasn't tested any other charge. The valence-band top is the perfect cell's highest level, moved by r²SCAN's step from its k-point to the true top, and the gap of 1.5 eV is HSE06's by our DFT code.", "A carrier that is widely spread in r²SCAN isn't shown to be localised in the hybrid. In so small a cell its exchange with itself and the size correction then make its level too deep, so that isn't settled. In our tests such acceptors came out 0.15 to 0.35 eV deeper than measured.", "As the Fermi level rises through the gap, the defect's charge goes from 0 to −1, then −2, then −3. (0/−1) isn't settled, and came out 0.25 eV above the valence-band top and 1.22 eV below the conduction-band bottom. (−1/−2) isn't settled, and came out 0.77 eV above the valence-band top and 0.70 eV below the conduction-band bottom. (−2/−3) isn't settled, and came out 1.17 eV above the valence-band top and 0.30 eV below the conduction-band bottom. No positive state was found to be stable in the gap (though the crossing (+1/0) lies only 0.02 eV inside the valence band).", "Counting from the valence-band top, the study from r²SCAN's energies, in the same gap, has (0/−1) at 0.46 eV; (−1/−2) at 0.48 eV; (−2/−3) at 0.89 eV. Not all of that study's levels are settled.", "At a charge of −3, its 4 nearest Se (at first 2.61 Å away) move about 0.2 Å inwards. At a charge of −2, with one unpaired electron and 49% of the atoms' spin on two Se and two Cu, its 4 nearest Se (at first 2.61 Å away) move about 0.2 Å inwards. At a charge of −1, with two unpaired electrons and 60% of the atoms' spin on four Se and four Cu, its 4 nearest Se (at first 2.61 Å away) move about 0.2 Å inwards. At a charge of 0, with one unpaired electron and 50% of the atoms' spin on two Se and one Cu, its 4 nearest Se (at first 2.61 Å away) move by 0.1 to 0.7 Å inwards, and two Se have formed a bond of 2.55 Å.", "At a charge of −1 a carrier has a wide orbital, which in so small a cell gains up to 0.12 eV too much by exchange with itself, so it may be bound that much less.", "At a charge of −1 or above, the vacancy's holes can bond the anions around it in many ways. So further starting structures brought those anions together, or moved one towards the empty site. The most promising new structures, if any, were also relaxed in r²SCAN, and count where it finds them clearly lower. A still lower one isn't ruled out. That near the conduction-band bottom, and at so high a charge, (−2/−3) may not lie in the gap at all, given the error of the correction for the cell's size.", "The study in r²SCAN has these doubts, which the hybrid hasn't tested. With the Fermi level at the valence-band top, Cu on In's site and a distant vacancy of Cu together cost 1.8 eV less, so there this vacancy may turn into such a pair.", "In r²SCAN another spin lay about as low at a charge of −1. The hybrid wasn't run with that spin, so such a charge may be more stable than it seems here."], "on_the_method": {"known_error": "This sort of defect wasn't checked systematically, but donors' levels deeper than 0.1 eV were 0.3 eV from measured ones on average, and anion vacancies' 0.5 eV."}}, "run_times": {"this_property": ["Our DFT code, r²SCAN single point (8 atoms, 4×4×4 k-mesh): 9 s on 4 vCPUs (Intel Xeon Platinum 8488C).", "Our DFT code, HSE06 single point (8 atoms, 75 k-points): 30 s on 16 vCPUs (Intel Xeon).", "Our DFT code, r²SCAN single point with band energies (8 atoms, 5×5×5 k-mesh, bands at 4 k-points): 11 s on 4 vCPUs (Intel Xeon 6975P-C).", "Our DFT code, r²SCAN DFPT Γ-point phonons, permittivity and Born charges with their ground state (8 atoms, 200 k-points, further k-points of its own for the field's response): 2.2 min on 16 vCPUs (AMD EPYC).", "pydefect, finite-size charge corrections, 31 runs: 1 to 3 s each on 4 vCPUs (AMD EPYC), summing to 56 s.", "Its runs, timed or not, include those on the perfect crystal, and the semilocal search for the defect's structures."]}}